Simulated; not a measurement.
{"formula": "C7H7BrO", "space_group": "P2_1", "property": "effective masses", "method": {"name": "r²SCAN+rVV10 without spin–orbit coupling or phonons, as the bare bands' conductivity masses, averaged over each edge's carriers at 300 K", "program": "The DFT code and BoltzTraP2 26.3.1", "known_error": "We have no test on crystals of molecules, whose masses depend strongly on the functional, and whose real carriers often hop as small polarons."}, "notes": ["A carrier's mass is the harmonic mean over directions.", "The distance to the next band is the least at one k-point, among the states within 0.1 eV of the edge.", "Values are capped at 50 mₑ. A heavier mass is only rough, and the interpolation's noise can make it far too light.", "Coordinates of k are in the reciprocal axes of the conventional cell.", "The remaining notes are on the crystal's structure and ground state.", "In a crystal of molecules, the gap in r²SCAN+rVV10 was typically 35 to 45% narrower than by G₀W₀ in our tests."], "structure": {"cell": {"a": 5.969, "b": 4.731, "c": 12.087, "beta": 101}, "sites": [["C", "2a", 0.0145, 0, 0.1565], ["C", "2a", 0.0384, 0.7115, 0.6346], ["C", "2a", 0.1453, 0.2913, 0.3177], ["C", "2a", 0.1702, 0.4122, 0.7966], ["C", "2a", 0.1733, 0.1907, 0.2133], ["C", "2a", 0.1957, 0.5221, 0.6928], ["C", "2a", 0.3388, 0.1975, 0.854], ["H", "2a", 0.0349, 0.9202, 0.0748], ["H", "2a", 0.0602, 0.796, 0.554], ["H", "2a", 0.268, -0.0152, 0.8377], ["H", "2a", 0.3164, 0.257, 0.1764], ["H", "2a", 0.3413, 0.4607, 0.6566], ["H", "2a", 0.4943, 0.2091, 0.8184], ["H", "2a", 0.4655, 0.4137, 0.9895], ["O", "2a", 0.3917, 0.2276, 0.9736], ["Br", "2a", 0.3614, 0.5459, 0.4]], "relaxed_in": "r²SCAN+rVV10", "starting_structure": "a measured one from the Crystallography Open Database"}, "values": {"electron_mass_mₑ": 1.7, "electron_masses_by_direction_mₑ": {"along b": 1.1, "along [10−1]": 1.7, "at 25° from the normal to the bc plane": 3.1}, "electron_density_of_states_mass_mₑ": 1.7, "effective_density_of_conduction_states_at_300_K_per_cm3": 5.6e+19, "conduction_bottom_at": "zone-boundary point k = (0.5, 0, 0)", "distance_to_the_next_conduction_band_eV": 0.12, "hole_mass_mₑ": 2.9, "hole_masses_by_direction_mₑ": {"along b": 1.1, "normal to the bc plane": 10, "along c": "over 50"}, "hole_density_of_states_mass_mₑ": 7.1, "effective_density_of_valence_states_at_300_K_per_cm3": 4.7e+20, "valence_top_at": "near k = (0.5, 0.48, −0.5)", "distance_to_the_next_valence_band_eV": 0.0}, "ground_state": {"method": "r²SCAN+rVV10", "program": "dft", "energy_above_hull_meV_per_atom": 193, "magnetic_order": "none"}, "notes_on_the_results": {"notes": ["Holes, whose edge lies at a point near k = (0.5, 0.48, −0.5): 1.09 mₑ along b, 10.2 normal to the bc plane and 53 along c, with a harmonic mean of 2.89. Their density-of-states mass, with all bands and valleys, is 7.09 mₑ. At the edge's own wavevector, the next band lies 0.02 eV lower. Among the states within 0.1 eV of the edge, that vertical distance falls to zero.", "The remaining notes are on the crystal's structure and ground state.", "Its volume ends 6% smaller than in the measured structure from which it began. The calculation leaves out thermal and zero-point expansion."]}, "run_times": {"this_property": ["r²SCAN+rVV10 single point with band energies, 6 runs (32 atoms, 32 k-points): from 13 s (bands at 52 k-points) to 46 s (bands at 320 k-points) on 16 vCPUs (AMD EPYC), summing to 2.3 min.", "BoltzTraP2, band interpolation and Boltzmann transport (32 atoms, 5 bands, 621 irreducible k-points): 19 s on 4 vCPUs (AMD EPYC).", "Together these used 38 vCPU-minutes."]}}